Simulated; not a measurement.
{"film": "amorphous In–Zn oxide (In:Zn = 2:1)", "defect": "an oxygen vacancy", "method": "Plane-wave PAW DFT in VASP 6.6.1, with the potentials In_d, Ga_d_GW, Zn, O and H, at 450 eV, in a periodic amorphous cell of about 72 metal atoms, made self-consistent at the one k-point (¼, ¼, ¼). Each run begins with a rough one in PBEsol, which in a charged cell gives a BRMIX warning, as it starts from neutral atoms. Every run is a single point at a structure that r²SCAN relaxed in our DFT code, in a cell that a learned potential had quenched. A defect's structure is a minimum from a search about one site. It needn't be the lowest there, nor its charge the stable one. The cell has one defect for about 100 O, and a uniform background cancels any charge. Its O are matched to the perfect film's by the least movement, which also names any vacant site, and a distance from the defect is from the nearest of that site and its H. r²SCAN and LAK are meta-GGAs, and HSE06 is a screened hybrid. A shift is a core electron's binding energy, as XPS sees it, less its element's mean in the perfect cell. An initial-state shift has no hole, and is that of the depth of r²SCAN's 1s level, for the metals too. A shift with the hole comes from the cost in total energy of taking an electron from one atom's O 1s, In 3d, Ga 2p or Zn 2p shell and out of the cell, while the valence electrons relax, without spin, and the atoms and the other core electrons are held. That cost less the 1s level's depth is set against its mean over eight O, or two atoms of that metal, drawn at random from the perfect cell, and the difference is added to the initial-state shift. A defect's cell is aligned with the perfect one on the levels of the half of the atoms that lie furthest from the defect. The atoms described are any hydroxyl's O, the nearest metal to any H on metal and, where electrons are trapped, the nearby metal or pair of metals whose spheres gain most s electrons in r²SCAN. Beside an H, those must also match the metals that hold the electrons in our DFT code. If that leaves no O or no metal, the most changed one is added, which is that within 4 Å whose 1s level the defect moves most, up or down. In, Ga and Zn count as bonded to O within 2.65, 2.35 and 2.5 Å, and to H within 2.45, 2.2 and 2.25, and H to O within 1.3.", "film's_making": "The film is modelled by 8 cubic, periodic and stoichiometric cells of 168 atoms, with no surface and no hydrogen of their own. A learned potential cooled each from a melt, at 30 K/ps from 1,900 to 700 K, at no pressure. Most compositions were cooled more slowly, but those like this one then tend to crystallise. r²SCAN relaxed the cells to zero pressure, though a cube keeps a shear stress of about 1 GPa, and aged them: it put a vacancy (neutral, and +2) or a proton at each O, or a hydride beside each metal atom, relaxed, undid that and relaxed again, and kept any form that was over 0.04 eV lower with no O–O or metal–metal bond. A wider search can still find lower ones. A sputtered or ALD film isn't made so, and its structure may differ.", "known_errors": "An initial-state shift can have the wrong sign beside a defect: in our first 450 or so defects, r²SCAN's hole added 0.4 to 1.0 eV at a hydroxyl, and took 0.3 to 1.0 eV from a metal with trapped electrons, 0.2 ± 0.1 from a hydride's metal and 0.1 ± 0.2 from an O beside a vacancy. Beside a charged defect that was alone, with no free carriers, the shifts would be roughly 0.2 eV higher for each positive charge and lower for each negative one, which can be 100% of them, and that isn't added. The few drawn atoms leave the zero of the shifts with a hole unsure by about 0.04 eV, or 8% of a shift of 0.5 eV. In five defects' cells, a cutoff of 600 eV or four k-points moved r²SCAN's shifts by at most 0.01 eV, or 2% of their mean size. Between gases, such shifts were within about 5% of those of PySCF with all electrons, though each metal had only two or three gases. No larger cell was tried, and no second code has repeated a film.", "lab_check": "Against hydroxyls' measured O 1s shifts in eight crystalline hydroxides and oxyhydroxides, r²SCAN's were 14% (0.16 eV) off on average, mostly too small, which passes our bar of 25%. LAK's and HSE06's were 12% off. In amorphous InGaZnO₄, ZnGa₂O₄ and ZnAl₂O₄, seven separations of O 1s from a metal's line, less the same in that metal's own oxide, were 92% (0.23 eV) off in r²SCAN, which misses that bar, though the sources themselves scatter by 0.1 to 0.3 eV. The shifts of metal–metal bonds in GaSe and InSe had the right sign and were 33% too small, but are too few for a test. No shift at a vacancy or a hydride was checked.", "series": "XPS shifts: oxygen vacancies in amorphous In–Zn oxide (In:Zn = 2:1)", "cell": {"name": "cell 3, site 147", "atoms_with_no_defect": "In48 Zn24 O96", "side_Å": 13.03, "film's_density_g/cm³": 6.48}, "charge": "+2", "metals_about_the_vacant_site_in_the_perfect_film": "In3Zn", "atoms_within_4_Å_of_the_defect_or_described_below,_by_their_numbers_in_this_cell,_xyz_in_Å": "the vacant site: 0.00 0.00 0.00; O 88: -0.86 1.04 -0.85; In 32: -0.30 2.13 0.84; O 146: 1.82 -0.59 1.36; In 11: 0.54 -2.16 1.10; O 102: -0.35 -2.36 -0.74; In 1: 2.55 0.05 -0.56; In 22: -0.22 -1.24 -2.53; O 103: 1.55 1.59 -1.77; Zn 55: -2.58 0.28 -1.31; O 132: -1.26 -1.48 2.30; O 141: 1.91 -1.03 -2.30; O 97: 0.99 1.74 2.51; In 19: -0.43 2.07 -2.69; O 82: -2.47 -1.42 -2.19; In 47: -2.82 0.03 2.22; O 166: -3.56 0.44 0.33; O 164: -1.75 1.83 2.58; O 120: 1.32 3.55 0.51; Zn 68: -2.09 -3.10 -1.07; O 96: 3.50 1.82 0.33; In 5: 2.17 0.06 3.35; O 85: 0.08 0.39 -3.97", "about_this_form": ["The film doesn't go back once this defect is undone, so its changes include a lasting rearrangement."], "atoms": [{"line": "O 1s of atom 102", "is": "the most changed O within 4 Å", "neighbours_(and_how_many_O_each_metal_has)": "Zn at 1.92 Å (4 O), In at 2.05 Å (5 O), In at 2.12 Å (5 O)", "from_the_defect_Å": 2.5, "in_the_perfect_film": "Zn at 1.94 Å (4 O), In at 2.17 Å (5 O), In at 2.28 Å (5 O), In at 2.33 Å (5 O)", "moved_from_there_Å": 0.52, "initial-state_shift_in_r²SCAN_eV": -0.35, "of_which_the_change_from_the_perfect_film_eV": -0.54, "shift_with_the_hole_eV": {"r²SCAN": -0.32, "LAK": -0.3, "HSE06": -0.35}}, {"line": "Zn 2p of atom 55", "is": "the most changed metal within 4 Å", "neighbours": "O at 1.91, 1.92, 1.93 and 2.16 Å; nearest metal Zn at 2.71 Å", "from_the_defect_Å": 2.91, "in_the_perfect_film": "O at 1.89, 1.89, 1.91 and 2.47 Å; nearest metal Zn at 3.02 Å", "moved_from_there_Å": 0.48, "initial-state_shift_in_r²SCAN_eV": 0.18, "of_which_the_change_from_the_perfect_film_eV": -0.44, "shift_with_the_hole_eV": {"r²SCAN": 0.1, "LAK": 0.11, "HSE06": 0.09}}], "other_atoms_within_4_Å": {"columns": "the atom (and its neighbours), its distance from the defect in Å, its initial-state shift in r²SCAN, and the change in that from the perfect film, in eV", "rows": ["O 88 (In2Zn, was In3Zn) 1.60 0.09 0.11", "In 32 (5 O, was 6 O) 2.31 0.30 0.01", "O 146 (In3, was In4) 2.35 0.17 -0.36", "In 11 (5 O) 2.48 -0.08 -0.33", "In 1 (5 O, was 6 O) 2.61 0.22 -0.14", "In 22 (5 O) 2.83 -0.03 -0.41", "O 103 (In4) 2.84 -0.14 0.03", "O 132 (In3Zn) 3.02 0.37 -0.29", "O 141 (In3Zn) 3.16 0.30 -0.01", "O 97 (In3Zn) 3.21 -0.27 -0.03", "In 19 (6 O) 3.42 0.09 0.10", "O 82 (In2Zn2) 3.59 0.00 -0.52", "In 47 (5 O) 3.59 -0.02 -0.03", "O 166 (In2Zn2) 3.60 0.20 -0.07", "O 164 (In4) 3.61 0.29 -0.19", "O 120 (In3Zn) 3.82 -0.25 0.01", "Zn 68 (4 O) 3.89 0.25 -0.27", "O 96 (In3Zn) 3.96 -0.21 -0.18", "In 5 (5 O) 3.99 0.45 -0.04", "O 85 (In4) 3.99 0.14 0.00"]}, "initial-state_shifts_in_r²SCAN_of_the_cell's_95_O": {"mean_change_from_the_perfect_film_of_the_13_within_4_Å_eV": -0.16, "greatest_eV": {"here": 0.77, "at_the_same_sites_in_the_perfect_film": 0.76}, "number_over_+0.8_eV": {"here": 0, "at_the_same_sites_in_the_perfect_film": 0}}, "rough_addition_to_the_shifts_beside_the_defect_if_it_were_alone,_with_no_background_or_free_carriers,_as_a_point_charge_in_the_film's_calculated_static_permittivity_eV": 0.36, "mean_seconds_for_one_hole_on_16_vCPUs,_with_the_last_two_starting_from_r²SCAN's_orbitals": {"the start in PBEsol": 218, "r²SCAN": 370, "LAK": 374, "HSE06": 2088}, "run_times": ["r²SCAN ground state, with core levels and field gradients, in VASP, 2 runs (167 to 168 atoms): 779 to 929 s each on 16 vCPUs (AMD EPYC, Intel Xeon).", "single points with a core hole in r²SCAN, then LAK, then HSE06, in VASP, 2 runs (167 atoms): 2,720 to 3,385 s each on 16 vCPUs (Intel Xeon).", "LAK ground state, with core levels and field gradients, in VASP (167 atoms): 497 s on 16 vCPUs (Intel Xeon).", "HSE06 ground state, with core levels and field gradients, in VASP (167 atoms): 3,396 s on 16 vCPUs (AMD EPYC)."]}